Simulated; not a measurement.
{"formula": "CaLaMnNbO6", "space_group": "Pc", "property": "altermagnetism and spin splitting", "method": {"name": "r²SCAN+U (U = 1.7 eV on Mn)", "program": "dft", "known_error": "Its classing of a given order agreed with a second analysis for all 137 antiferromagnets in our tests, so it is as sure as the calculated order and structure."}, "notes": ["The remaining notes are on the crystal's structure and ground state.", "In our tests on oxides of divalent Mn or Ni, the gap in r²SCAN with a U was mostly too narrow, by up to 1.8 eV.", "r²SCAN+U can choose the wrong magnetic order, or give one to a crystal that really has none."], "structure": {"cell": {"a": 5.579, "b": 5.761, "c": 9.724, "beta": 124.86}, "sites": [["Ca", "2a", 0, 0.1952, 0], ["La", "2a", 0.4706, 0.2987, 0.4962], ["Mn", "2a", 0.2329, 0.2492, 0.7487], ["Nb", "2a", 0.7317, 0.2468, 0.2466], ["O", "2a", 0.0685, 0.0539, 0.2978], ["O", "2a", 0.3947, 0.4363, 0.1996], ["O", "2a", 0.4872, 0.0363, 0.693], ["O", "2a", 0.5999, 0.2833, 0.0102], ["O", "2a", 0.8762, 0.21, 0.4873], ["O", "2a", 0.9758, 0.4663, 0.8058]], "relaxed_in": "r²SCAN+U (U = 1.7 eV on Mn)", "starting_structure": "a calculated one from the Materials Project"}, "values": {"is_altermagnet": false, "largest_spin_moment_within_a_sphere_μB": 4.19, "best_other_order_less_best_altermagnet_meV_per_magnetic_atom": -2.7}, "ground_state": {"method": "r²SCAN+U", "program": "dft", "energy_above_hull_meV_per_atom": 0, "magnetic_order": "antiferromagnetic"}, "notes_on_the_results": {"notes": ["In the calculated order, spins are parallel out to 5.58 Å, and opposed in half of the Mn–Mn pairs at 5.66 Å and in all at 5.76 Å. The real crystal's pattern can be another.", "It isn't an altermagnet, since a translation takes one spin's atoms to the other's, which makes the two spins' bands the same at every k-point. Of the orders that were searched, the best altermagnet lies 2.7 meV per Mn higher. That compares the best order of each sort on the structure and k-points of the search's rougher runs, and so leaves out what each gains by relaxing."]}}